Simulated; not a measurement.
{"formula": "CaAl2", "space_group": "Fd-3m", "property": "relaxed structure and ground state", "method": {"name": "r²SCAN", "program": "dft", "in_general": "The crystal is relaxed with density functional theory in a plane-wave PAW code, using r²SCAN, a meta-GGA functional, with spin. DFT starts from a learned potential's guess (PET-MAD or PET-OMat) where that lies near the starting structure, and from the starting structure too where the guess goes far. A few collinear magnetic orders are tried wherever a moment survives, and the relaxation keeps the starting symmetry unless such an order lowers it. All this is at 0 K, for perfectly ordered crystals, without zero-point energy, spin–orbit coupling, a Hubbard U or long-range dispersion forces."}, "structure": {"origin_choice": 2, "cell": {"a": 7.983}, "sites": [["Ca", "8a", 0.125, 0.125, 0.125], ["Al", "16d", 0.5, 0.5, 0.5]], "relaxed_in": "r²SCAN", "starting_structure": "a measured one from the Crystallography Open Database", "before_relaxation": {"space_group": "Fd-3m", "origin_choice": 2, "cell": {"a": 8.02}, "sites": [["Ca", "8a", 0.125, 0.125, 0.125], ["Al", "16d", 0.5, 0.5, 0.5]]}}, "values": {"volume_Å3_per_atom": 21.19, "density_g_per_cm3": 2.46, "formation_energy_eV_per_atom": -0.363, "cohesive_energy_eV_per_atom": 3.45, "band_gap_eV": 0.0, "magnetic_order": "none"}, "measured": ["Measured at an unlisted temperature: a = 8.020 Å (Zeitschrift für Kristallographie 100, 540, 1939; COD 1010450). Cells that old were often given in kX units, and so may be 0.2% too short. The relaxed volume is 1.4% smaller."], "notes_on_the_results": {"notes": ["Relaxed CaAl₂: space group Fd-3m, 6 atoms in the primitive cell, 21.19 Å³ per atom, 2.46 g/cm³", "Neighbours: Ca has 12 Al at 3.31 Å and 4 Ca at 3.46 Å. Al has 6 Al at 2.82 Å and 6 Ca at 3.31 Å [icosahedron].", "Formation energy: −0.363 eV per atom, from fcc Ca (space group Fm-3m) and fcc Al (space group Fm-3m).", "Cohesive energy: 3.45 eV per atom, from free atoms. The elements' own are Ca 2.08, Al 3.59.", "Magnetism: no moments. No lower state came from starting with parallel or opposed spins.", "Band gap (r²SCAN): none, so it is a metal. The density of states at the Fermi level, averaged over about 0.1 eV, is 0.41 per eV per atom."]}, "run_times": {"this_calculation": ["r²SCAN single point, 8 runs (6 atoms): from 1 s (7×7×7 k-mesh, light settings) to 14 s (7×7×7 k-mesh, spin-polarised, light settings) on 4 vCPUs, summing to 38 s.", "r²SCAN single point, 3 runs (12 atoms, spin-polarised, light settings): from 6 s (256 k-points) to 10 s (216 k-points) on 16 vCPUs, summing to 23 s.", "r²SCAN relaxation (6 atoms, 7×7×7 k-mesh, 4 steps): 7 s on 4 vCPUs (AMD EPYC).", "r²SCAN single point with band energies (6 atoms, 7×7×7 k-mesh, bands at 72 k-points): 3 s on 4 vCPUs (AMD EPYC).", "Together these used 9.3 vCPU-minutes."]}}